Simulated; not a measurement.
{"formula": "RbKGeS3", "space_group": "C2/m", "property": "orbital make-up of the electronic states", "method": {"name": "r²SCAN+rVV10, with Löwdin's projections of the states", "program": "our DFT code", "known_error": "In our tests on 61 crystals, our DFT code and VASP agreed within 0.05 eV on a centre and 1 point on a share nine times in ten, but another choice of orbitals often changes a share by 10 to 60% of itself, and typically moves a centre by 0.1 eV, or by 0.3 for an early metal's d and 0.7 for a metal's p."}, "notes": ["Our DFT code projects the states on free atoms' orbitals, made orthogonal by Löwdin's method, and our own script averages over energy, so counts and shares are approximate.", "A shell's centre is the mean energy of the middle 80% of its filled states, over all its element's atoms, and its marks are the means around their 10% and 90% points. Its count includes its share of the bonds, so a formally empty shell has one too.", "Energies are from the valence-band top, and states are counted down to −17 eV. A shell may have gaps between its marks, so its centre is a mean and needn't be a level. Weight in a distant band can pull a mark far out, and the centre too.", "The shares of the highest filled and the lowest empty state are means over any states that are degenerate with them. Those within 0.3 eV can differ, since a flatter band nearby can outweigh that state.", "The rest of the states lies in shells that aren't named, such as most elements' outer s, or in no orbital, as between the atoms. Most metals' empty p shells aren't projected on, so their neighbours' counts and shares take in part of that weight.", "These states are calculated without spin–orbit coupling, which would split Rb 4p.", "The remaining notes are on the crystal's structure and ground state.", "The gap in r²SCAN+rVV10 is typically 20 to 30% too narrow, by our tests."], "structure": {"cell": {"a": 13.223, "b": 6.763, "c": 9.524, "beta": 126.29}, "sites": [["Rb", "4i", 0.1939, 0, 0.8168], ["K", "4i", 0.4177, 0, 0.6359], ["Ge", "4i", 0.124, 0, 0.1902], ["S", "4g", 0, 0.2485, 0], ["S", "4i", 0.1192, 0, 0.4123], ["S", "4i", 0.3048, 0, 0.2364]], "relaxed_in": "r²SCAN+rVV10", "starting_structure": "a calculated one from the Open Quantum Materials Database"}, "values": {"filled_shells": {"Rb 4p": {"electrons_per_atom": 6.0, "centre_eV": -9.82, "lower_mark_eV": -9.9, "upper_mark_eV": -9.7}, "K 3p": {"electrons_per_atom": 6.0, "centre_eV": -12.63, "lower_mark_eV": -12.8, "upper_mark_eV": -12.3}, "Ge 4s": {"electrons_per_atom": 1.2, "centre_eV": -9.53, "lower_mark_eV": -14.1, "upper_mark_eV": -6.1}, "Ge 4p": {"electrons_per_atom": 2.2, "centre_eV": null, "lower_mark_eV": null, "upper_mark_eV": -2.3}, "S 3p": {"electrons_per_atom": 4.9, "centre_eV": -1.42, "lower_mark_eV": -4.5, "upper_mark_eV": -0.2}}, "shares_within_0.3_eV_of_the_valence_band_top_percent": {"S 3p": 98, "the rest": 2}, "shares_within_0.3_eV_of_the_conduction_band_bottom_percent": {"S 3p": 41, "Ge 4s": 29, "Ge 4p": 11, "the rest": 19}, "shares_of_the_highest_filled_state_percent": {"S 3p": 99, "the rest": 1}, "shares_of_the_lowest_empty_state_percent": {"S 3p": 36, "Ge 4s": 28, "Ge 4p": 12, "the rest": 23}}, "ground_state": {"method": "r²SCAN+rVV10", "program": "our DFT code", "energy_above_hull_meV_per_atom": 0, "magnetic_order": "none"}, "notes_on_the_results": {"notes": ["Part of Ge 4p lies far down, among the s bands, which pull its lower mark down to −12.1 eV, and can pull its centre too, which comes out at −5.76 eV, so neither is given as a value.", "The highest energy at which Rb 4p holds most of the states is −9.71 eV, and the next band begins 2.70 eV above that. The highest energy at which K 3p holds most of the states is −12.56 eV, and the next band begins 0.15 eV above that.", "The remaining notes are on the crystal's structure and ground state.", "The crystal's relaxation began in space group P-1 with 12 atoms in the primitive cell, and ended within 0.03 Å of the higher symmetry of space group C2/m."]}, "run_times": {"this_property": ["Our DFT code, r²SCAN+rVV10 single point with density of states (12 atoms, 80 k-points, 720-point k-mesh for the density of states): 63 s on 16 vCPUs (Intel Xeon)."]}}